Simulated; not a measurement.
{"property": "capture of carriers at a defect's level", "host": "wurtzite AlN", "formula": "AlN", "space_group": "P6_3mc", "defect": "Sb on a site of N", "symbol": "Sb_N", "level": "(+2/+1)", "series": ["Capture at the levels of Sb_N in wurtzite AlN", "Capture at the (+2/+1) level of Sb_N in wurtzite AlN, alone and with a neighbouring defect", "Capture at the (+2/+1) level of defects on a site of N in wurtzite AlN", "Capture at the (+2/+1) level of Sb on an anion's site, in several hosts"], "method": "Every value is calculated by DFT, and not measured, in our plane-wave PAW DFT code. Each is under its method's name: the screened hybrid HSE06; DD-r²SCAN, which is r²SCAN with a share of 1/ε∞ = 0.236 of unscreened exact exchange; the middle-range hybrid HISS; or plain r²SCAN, whose gap is too narrow. The cell has 160 sites, on r²SCAN's lattice, with one mean-value k-point and smooth cutoffs centred on 480 eV (HSE06 and HISS) and 510 eV (DD-r²SCAN and r²SCAN). Each charge's start came from a search of many sites, shapes and spins in r²SCAN and HSE06. HSE06 relaxed those starts. To find two states that a downhill path joins, one charge's structure is then given the other charge and relaxed. Each method relaxed both states at those spins, and followed each along the line through the minima, with closed shells kept unpolarised. Lower electronic states were searched for at both minima's structures, and not at the other points. The points take a looser SCF tolerance than the default, which moved a test's energy by under 0.2 meV. Where the carrier leaves its orbital on the defect, the difference of the two curves is extended as a straight line. Levels have Kumagai and Oba's correction (Phys. Rev. B 89, 195205), and count from that method's own band edges. The ions beyond the cell are added, as a second vibration that a point charge displaces, to the relaxation energies, Huang–Rhys factors, light, barriers and cross-sections. Cross-sections follow Alkauskas, Yan and Van de Walle (Phys. Rev. B 90, 075202), on each method's anharmonic curves. All take HSE06's electron–phonon coupling with the bands within 26 meV of the edge, uncorrected for the cell's charge, and a point charge's Sommerfeld factor at HSE06's harmonic mean mass. That analysis is by our own code. There is no spin–orbit coupling, dispersion term, vibrational entropy or narrowing of the gap by vibrations.", "lab_check": {"result": "This kind missed most of the marks that were set before it was compared with measurements. Only its levels passed. The figures are HSE06's, mostly for Si, Ge and GaN, and no gate oxide or silicon nitride was checked.", "levels": "Passed in HSE06 and DD-r²SCAN, and missed in the other two. 55 of 57 were found, and missed by 0.13 eV on average (10% of the gap), and by up to 0.67. DD-r²SCAN's missed by 0.13, HISS's by 0.18 and r²SCAN's by 0.28. Differences within a host missed by 0.14 eV, which is 90% of their mean size, though those over 0.2 eV had the right sign in 93% of pairs. The only three in oxides (Ga₂O₃ and ZnO) were all about 0.4 eV too shallow (34 to 71% of their depth). HSE06's gaps of GaN and AlN are 8% too narrow, and the other hybrids' 5 to 16% too wide. Oxides' gaps may be further off.", "relaxation_energies": "Missed. 20 were too large by 0.17 eV on average (53% of the measured mean), as an offset and not a factor, and the other hybrids' were larger still. In GaN about 0.07 eV of that comes from how the measured ones are defined. Changes within a host were good to 28%, and those over 0.1 eV had the right sign in 96% of pairs. Ten phonon energies were 37% too low, largely as they leave out the ions beyond the cell.", "light": "Missed. All 16 energies were too low, by 0.45 eV on average (17%; DD-r²SCAN's missed by 12% and HISS's by 11%) and by up to 1.3 in ZnO, though changes over 0.2 eV within a host all had the right sign. Ten widths in GaN were within 11% on average, but their order was unreliable.", "cross_sections": "Missed badly. 30 of 44 got a value. The 16 that release under three times their relaxation energy were off by a median factor of 10, and by up to 10⁵. The other 14 were off by a median factor of about 6,000, and by up to 10¹⁰ or more, nearly all too low, as were all 7 at attractive centres.", "barriers": "Missed. The cross-sections' own had a value for only 11, which missed by 0.02 eV on average, or as much as their size. Of the 16 classical barriers on the curves, 8 were under 0.1 eV, and the rest were 0.12 to 2.3 eV. So a high barrier or a small cross-section here doesn't show that the real capture is slow."}, "known_error": "A random sample, of 69 levels of 25 defects, was repeated in HSE06 in a cell about twice as large, at one k-point. In gaps over 2 eV the levels moved by 0.3% of the gap on average, the relaxation energies by 1.5% of their mean and the barriers by 5% of theirs. In narrower gaps those were 1.3%, 7% and 27%, the last mostly in a few cases. Cross-sections typically moved under twofold, but at worst by over 10⁵ (in Ge). By the later, fuller set of those repeats, about one in nine distances between the minima, and one in seven Huang–Rhys factors, moved by 10% or more. Searching 26 crossings in all coordinates changed their barriers by about 20% of their mean, and lowered 5 by over 0.1 eV. In a small cell, VASP's HSE06 repeated 172 sums of the two relaxation energies to 0.3% of their mean in the wider gaps, and to 0.5% in the narrower. In one more it ended in another electronic state, and was 55% higher. A barrier that rests on an extended curve is rough. Searching 47 defects again, with three times the random moves, found a state that was over 0.1 eV lower at 5 of their 154 stable charges (3%), all in oxides.", "definitions": "Q is the mass-weighted distance along the straight line from the higher charge's minimum (x = 0) to the lower's (x = 1). A charge's relaxation energy is its energy at the other's structure above its own minimum. Its phonon energy is from the cell's curvature along Q about that minimum, and its Huang–Rhys factor counts the phonons in its relaxation. A barrier on the curves is the least classical energy at which the two states meet, with the carrier at its band's edge. Tunnelling or a crossing off the line can make a real activation energy far lower, and a repulsive centre's field adds to it. Marcus's is (released − λ)²/4λ, for the mean relaxation energy λ, where the two are within twofold. A capture is inverted if it releases more than the final charge's relaxation energy. Light's energies are vertical ones, between the level and that band's edge. They're given where they lie in the gap and both charges keep the carrier on the defect, and don't show that it glows. A width is at half height, for a Gaussian. It takes one vibration along the line for all those in the cell, and so is narrower than they would give wherever soft and stiff ones both take part. A cross-section is for direct capture by many phonons alone, into one final structure, and is the coefficient over √(3kT/m), with the density-of-states mass. It leaves out capture through excited or hydrogen-like states, other vibrations, Auger capture and light, so a real one can be far larger. The carrier is taken to be in its band, though many oxides trap holes by themselves. A host's atom between the sites, with an empty site beside it, has sometimes just swung aside by about 1 Å, with its bonds whole. A small v is a vacancy.", "notes_with_values_in_HSE06_unless_they_name_another_method": ["Some of these results are doubtful; see the notes after them."], "band_gap_eV": {"HSE06": 5.59, "DD-r²SCAN": 6.65, "HISS": 6.62, "r²SCAN": 4.91}, "level_above_valence_band_eV": {"HSE06": 1.39, "DD-r²SCAN": 1.86, "HISS": 1.74, "r²SCAN": 0.94}, "distance_between_the_minima_u½Å": {"HSE06": 1.32, "DD-r²SCAN": 1.33, "HISS": 1.34, "r²SCAN": 1.27}, "longest_move_of_an_atom_Å": {"HSE06": 0.09, "DD-r²SCAN": 0.09, "HISS": 0.09, "r²SCAN": 0.08}, "part_of_each_relaxation_energy_from_ions_beyond_the_cell_eV": 0.2, "states": [{"charge": 2, "net_spin_μB": 2, "structure_in_HSE06": "One Sb lies on a 4-fold site of N, with 4 Al at 2.44 to 2.56 Å and 3 N at 3.00 to 3.03 Å. Of the host's other atoms, these have drawn together: Al–Al from 3.07 to 2.58 Å and N–Al from 3.08 to 2.05 Å.", "relaxation_energy_eV": {"HSE06": 0.63, "DD-r²SCAN": 0.66, "HISS": 0.69, "r²SCAN": 0.59}, "phonon_energy_meV": {"HSE06": 46, "DD-r²SCAN": 47, "HISS": 48, "r²SCAN": 45}, "Huang_Rhys_factor": {"HSE06": 11.0, "DD-r²SCAN": 12.0, "HISS": 12.0, "r²SCAN": 10.0}}, {"charge": 1, "net_spin_μB": 1, "structure_in_HSE06": "One Sb lies on a 4-fold site of N, with 4 Al at 2.39 to 2.56 Å and 3 N at 3.07 to 3.08 Å. Of the host's other atoms, these have drawn together: N–Al from 3.08 to 2.12 Å.", "relaxation_energy_eV": {"HSE06": 0.68, "DD-r²SCAN": 0.71, "HISS": 0.73, "r²SCAN": 0.64}, "phonon_energy_meV": {"HSE06": 48, "DD-r²SCAN": 49, "HISS": 50, "r²SCAN": 48}, "Huang_Rhys_factor": {"HSE06": 12.0, "DD-r²SCAN": 12.0, "HISS": 12.0, "r²SCAN": 11.0}}], "electron_capture": {"reaction": "Sb_N(+2) + e⁻ → Sb_N(+1)", "centre": "attractive", "energy_released_eV": {"HSE06": 4.2, "DD-r²SCAN": 4.79, "HISS": 4.88, "r²SCAN": 3.97}, "barrier_rests_on_an_extended_curve_in": "HSE06, DD-r²SCAN, HISS and r²SCAN", "barrier_on_the_curves_eV": {"HSE06": "over 2.5", "DD-r²SCAN": "over 2.5", "HISS": "over 2.5", "r²SCAN": "over 2.5"}, "Marcus's_barrier_eV": {"HSE06": "over 2.5", "DD-r²SCAN": "over 2.5", "HISS": "over 2.5", "r²SCAN": "over 2.5"}, "emitted_light_eV": {"HSE06": 3.52, "DD-r²SCAN": 4.09, "HISS": 4.14, "r²SCAN": 3.33}, "its_width_at_0_K_eV": {"HSE06": 0.5, "DD-r²SCAN": 0.52, "HISS": 0.53, "r²SCAN": 0.49}, "absorbed_light_that_frees_the_carrier_eV": {"HSE06": 4.83, "DD-r²SCAN": 5.45, "HISS": 5.57, "r²SCAN": 4.56}, "doubts_on_the_cross_section": "In HSE06 the capture releases over three times its relaxation energy, where one vibration gives far too little, and other routes usually take over. The coupling along the line is very weak, as it is where symmetry forbids it, so other vibrations, or a band just past the edge, may carry the capture. An attractive centre often captures much faster through its hydrogen-like states.", "direct_multiphonon_cross_section_at_300_K_cm²": {"HSE06": "under 1e-24", "DD-r²SCAN": "under 1e-24", "HISS": "under 1e-24", "r²SCAN": "under 1e-24"}, "in_HSE06": {"coupling_eV_per_u½Å": 0.0013, "coupling_taken_at": "Sb_N(+1)", "Sommerfeld_factor_at_300_K": 22.0}}, "hole_capture": {"reaction": "Sb_N(+1) + h⁺ → Sb_N(+2)", "centre": "repulsive", "energy_released_eV": {"HSE06": 1.39, "DD-r²SCAN": 1.86, "HISS": 1.74, "r²SCAN": 0.94}, "barrier_rests_on_an_extended_curve_in": "HSE06, DD-r²SCAN, HISS and r²SCAN", "barrier_on_the_curves_eV": {"r²SCAN": 0.06}, "Marcus's_barrier_eV": {"HSE06": 0.21, "DD-r²SCAN": 0.5, "HISS": 0.37, "r²SCAN": 0.04}, "emitted_light_eV": {"HSE06": 0.76, "DD-r²SCAN": 1.19, "HISS": 1.05, "r²SCAN": 0.35}, "its_width_at_0_K_eV": {"HSE06": 0.48, "DD-r²SCAN": 0.49, "HISS": 0.5}, "absorbed_light_that_frees_the_carrier_eV": {"HSE06": 2.07, "DD-r²SCAN": 2.56, "HISS": 2.48, "r²SCAN": 1.57}, "doubts_on_the_cross_section": "The coupling along the line is very weak, as it is where symmetry forbids it, so other vibrations, or a band just past the edge, may carry the capture.", "direct_multiphonon_cross_section_at_300_K_cm²": {"HSE06": 8.8e-23, "DD-r²SCAN": "under 1e-24", "HISS": 5e-24, "r²SCAN": 2e-21}, "in_HSE06": {"coupling_eV_per_u½Å": 0.001, "coupling_taken_at": "Sb_N(+2)", "Sommerfeld_factor_at_300_K": 0.0011, "coefficient_at_300_K_cm³_per_s": 8.2e-16, "cross_section_cm²": {"150 K": 7.3e-24, "450 K": 3.8e-22}, "its_activation_energy_near_300_K_eV": 0.09}}, "agreement_between_methods": {"the_level_lies": {"in the gap's lower half": "HSE06, DD-r²SCAN, HISS and r²SCAN"}, "the_lower_barrier_on_the_curves_is": {"the hole's": "HSE06, DD-r²SCAN, HISS and r²SCAN"}, "the_electron's_capture_is": {"inverted": "HSE06, DD-r²SCAN, HISS and r²SCAN"}, "the_hole's_capture_is": {"inverted": "HSE06, DD-r²SCAN, HISS and r²SCAN"}, "range_of_λ_among_the_hybrids_as_percent_of_its_mean": 8}, "atoms_in_HSE06": {"orbital_that_takes_the_carrier": "By Löwdin's projections at x = 0.5 and one k-point, which can make like atoms differ, it has 48% on Sb1 (mostly p), 8% on N1 (mostly p), 8% on N2 (mostly p), 6% on Al3 (mostly p) and 6% on Al2 (mostly p), and 4% on the half of the atoms that is furthest from the defect.", "bonds_and_near_distances_that_change_most_Å_from_+2_to_+1": ["Al5–Sb1 3.311 → 3.214", "Al3–Sb1 2.479 → 2.388", "Al2–Sb1 2.476 → 2.390", "N3–Al4 2.047 → 2.125", "N1–Al6 1.902 → 1.851", "Al7–N2 1.901 → 1.851"], "columns": "atom | place at x = 0, in Å from the defect's middle | move to x = 1, in Å | moments at x = 0 and 1, in μB | Bader charges likewise", "nearest_atoms": ["Sb1 | 0.00 0.00 0.00 | 0.00 0.01 0.07 | 0.85 0.42 | -1.01 -1.56", "Al1 | 0.00 -2.24 0.96 | 0.00 0.02 -0.01 | 0.04 0.02 | 2.42 2.42", "Al2 | 1.92 1.19 1.01 | -0.01 -0.07 -0.06 | 0.09 0.02 | 2.42 2.42", "Al3 | -1.92 1.20 1.01 | 0.01 -0.07 -0.05 | 0.09 0.02 | 2.42 2.42", "Al4 | 0.00 -0.01 -2.56 | 0.00 0.02 0.07 | 0.07 0.08 | 2.46 2.45", "N1 | -3.14 0.03 0.24 | -0.09 0.00 0.00 | 0.08 0.00 | -2.44 -2.49", "N2 | 3.14 0.03 0.23 | 0.09 0.00 0.00 | 0.08 0.00 | -2.44 -2.49", "Al5 | 0.00 0.01 3.31 | 0.00 0.01 -0.03 | 0.02 0.02 | 2.49 2.48", "N3 | 0.00 0.01 -4.60 | 0.00 0.01 -0.01 | 0.00 0.00 | -2.52 -2.52", "Al6 | -4.71 0.92 0.83 | -0.02 0.01 0.01 | 0.01 0.00 | 2.48 2.48", "Al7 | 4.72 0.91 0.83 | 0.02 0.01 0.01 | 0.01 0.00 | 2.48 2.48"]}, "curves_in_HSE06": {"columns": "x | Q in u½Å | the cell's energy in eV above its own minimum, of Sb_N(+2) | of Sb_N(+1). Brackets mark a point that the curve leaves out, as one charge's electrons are changing their state there or before it, and a dash one that wasn't obtained.", "points": ["-2.48 | -3.28 | 2.594 | –", "-1.81 | -2.39 | 1.396 | –", "-1.18 | -1.56 | 0.598 | –", "-0.57 | -0.75 | 0.139 | (1.059)", "0.00 | 0.00 | 0.000 | 0.476", "0.25 | 0.33 | 0.027 | 0.269", "0.50 | 0.66 | 0.108 | 0.120", "0.75 | 0.99 | 0.244 | 0.030", "1.00 | 1.32 | 0.434 | 0.000", "1.54 | 2.03 | (0.925) | 0.142", "2.10 | 2.78 | – | 0.603", "2.68 | 3.54 | – | 1.401", "3.28 | 4.34 | – | 2.600"]}, "host_crystal": {"primitive_cell_Å": ["3.1071 0.0000 0.0000", "-1.5536 2.6908 0.0000", "0.0000 0.0000 4.9789"], "supercell_matrix": [[-4, 0, 0], [1, -2, 2], [2, 5, 0]], "nearest_image_Å": 12.4, "means_over_directions_in_r²SCAN": {"optical_permittivity": 4.24, "static_permittivity": 8.23, "mean_longitudinal_optical_phonon_meV": 113}, "masses_of_one_band_and_valley_in_HSE06": {"electron": {"density_of_states": 0.3, "harmonic_mean": 0.3}, "hole": {"density_of_states": 1.6, "harmonic_mean": 0.64}}}, "notes_on_the_results": {"notes_with_values_in_HSE06_unless_they_name_another_method": ["In the search for starts Sb_N(+2) had another spin within 0.1 eV, so its spin is undecided."]}, "run_times": ["HSE06 relaxation and search for lower electronic states in our DFT code, 3 runs (160 atoms): 17 to 21 s each on one H100.", "HSE06 in our DFT code: both charges' relaxations, the points of both curves, and the searches for lower electronic states (160 atoms): 151 s on one H100.", "HSE06 relaxation of the perfect supercell, and band edges in the primitive cell, in our DFT code (160 atoms): 16 s on one H200.", "HSE06 electron–phonon couplings with the band edges in our DFT code (160 atoms): 119 s on one H100.", "DD-r²SCAN in our DFT code: both charges' relaxations, the points of both curves, and the searches for lower electronic states (160 atoms): 182 s on one H100.", "DD-r²SCAN relaxation of the perfect supercell, and band edges in the primitive cell, in our DFT code (160 atoms): 17 s on one H200.", "HISS in our DFT code: both charges' relaxations, the points of both curves, and the searches for lower electronic states (160 atoms): 183 s on one H100.", "HISS relaxation of the perfect supercell, and band edges in the primitive cell, in our DFT code (160 atoms): 34 s on one H200.", "r²SCAN in our DFT code: both charges' relaxations, the points of both curves, and the searches for lower electronic states (160 atoms): 475 s on 32 vCPUs (Intel Xeon 6975P-C).", "r²SCAN relaxation of the perfect supercell, and band edges in the primitive cell, in our DFT code (160 atoms): 12 s on one H200."]}